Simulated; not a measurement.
{"formula": "SrCaSn2", "space_group": "P4/mmm", "property": "electric field gradients and quadrupole couplings", "method": {"name": "r²SCAN", "program": "dft", "known_error": "In our tests on 74 crystals, 83 quadrupole couplings of various elements lay typically 10% from the measured ones, and within 25% four times in five, though small ones can be far off."}, "notes": ["The gradients are for atoms at rest. Vzz is the tensor's principal value of largest size. A coupling is the size of eQVzz/h, for the isotope's tabulated quadrupole moment Q (Stone, IAEA, INDC(NDS)-0833, 2021).", "Spin–orbit coupling is left out, which can move the gradients at and beside Sn. In our tests it moved some heavy elements' by next to nothing, and Bi's in Bi₂Se₃ by over half."], "caution": "Some of these results are doubtful; see the notes after them.", "structure": {"cell": {"a": 5.056, "c": 4.682}, "sites": [["Sr", "1a", 0, 0, 0], ["Ca", "1c", 0.5, 0.5, 0], ["Sn", "2e", 0, 0.5, 0.5]], "relaxed_in": "r²SCAN", "starting_structure": "a calculated one from the Alexandria database"}, "values": {"sites": {"Sr": {"Vzz_1e21_V_per_m2": -3.38, "asymmetry": 0.0, "isotope": "87Sr", "quadrupole_coupling_size_MHz": 24.9, "highest_NQR_line_MHz": 4.15}, "Ca": {"Vzz_1e21_V_per_m2": -1.35, "asymmetry": 0.0, "Vzz_axis": "along c", "isotope": "43Ca", "quadrupole_coupling_size_MHz": 1.33, "highest_NQR_line_MHz": 0.285}, "Sn": {"Vzz_1e21_V_per_m2": -25.9, "asymmetry": 0.09}}}, "ground_state": {"method": "r²SCAN", "program": "dft", "energy_above_hull_meV_per_atom": 112, "magnetic_order": "none"}, "notes_on_the_results": {"notes": ["At Sr and Sn, a coarser mesh of k-points may change the gradient by up to a quarter, or by 0.04 × 10²¹ V/m² where it is small.", "The remaining notes are on the crystal's structure and ground state.", "Another structure of this formula, one from Alexandria in space group Pmc2_1, lies 81 meV per atom below the crystal."]}, "run_times": {"this_property": ["r²SCAN single point with electric field gradients (4 atoms, 8,192 k-points): 18 s on 16 vCPUs (Intel Xeon).", "r²SCAN single point with electric field gradients (4 atoms, 3,072 k-points): 26 s on 4 vCPUs (Intel Xeon).", "Together these used 6.5 vCPU-minutes."]}}